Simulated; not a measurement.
{"formula": "LaGeS3", "space_group": "P2_1/c", "property": "Seebeck coefficient against doping and temperature", "of": {"carriers": "electrons"}, "method": {"name": "Boltzmann equation at a constant relaxation time, on HSE06's bands with spin–orbit coupling, as our own script fitted them to its levels and r²SCAN's", "program": "The DFT code and BoltzTraP2 26.3.1", "known_error": "In our only tests with gaps over 1 eV in r²SCAN, on three oxides and TiCoSb, whose gaps reach 2.2 eV, it fell short of all 14 measured coefficients, typically by a third."}, "notes": ["BoltzTraP2 interpolated the bands from 173 k-points that symmetry leaves distinct, and misses further points near the edges by about 3 meV.", "Each mass is that of one parabolic band with as many electrons and the same conductivity or Seebeck coefficient.", "The values without an axis are for grains of all orientations side by side. In so low a symmetry the axes are the conductivity's principal ones, which are found anew at each doping and temperature.", "While one sign of carrier conducts, the coefficient depends on how the relaxation time changes with energy, and not on its length. The second set of values has scattering in proportion to the density of states, which in doped crystals missed measurements by more, nearly always falling short, and sometimes had the wrong sign.", "Doping only moves the Fermi level in the static crystal's bands, which is crude at 10²¹ per cm³. Phonon drag and polarons are left out, and whether the crystal can be so doped or so heated isn't calculated.", "The remaining notes are on the crystal's structure and ground state.", "The gap in r²SCAN is typically 20 to 30% too narrow, by our tests."], "values": {"net_doping_per_cm3": [1e+18, 1e+19, 1e+20, 1e+21], "seebeck_coefficient_microvolt_per_K": {"300 K": [-495, -299, -129, -85], "600 K": [-637, -440, -258, -136], "900 K": [-726, -528, -336, -169]}, "seebeck_coefficient_with_scattering_by_density_of_states_microvolt_per_K": {"300 K": [-435, -240, -60, 20], "600 K": [-533, -336, -145, -10], "900 K": [-609, -411, -217, -56]}, "seebeck_coefficient_by_axis_microvolt_per_K": {"best conducting": {"300 K": [-490, -293, -117, -98], "600 K": [-607, -410, -224, -150], "900 K": [-691, -494, -301, -180]}, "second": {"300 K": [-507, -312, -148, -53], "600 K": [-666, -470, -286, -102], "900 K": [-748, -550, -356, -141]}, "third": {"300 K": [-496, -301, -147, -128], "600 K": [-696, -500, -320, -175], "900 K": [-777, -579, -385, -201]}}, "conductivity_over_relaxation_time_1e18_per_ohm_m_s": {"300 K": [0.033, 0.32, 2.8, 14], "600 K": [0.021, 0.21, 1.9, 13], "900 K": [0.014, 0.14, 1.4, 11]}, "conductivity_over_relaxation_time_by_axis_1e18_per_ohm_m_s": {"best conducting": {"300 K": [0.062, 0.61, 5.1, 18], "600 K": [0.034, 0.34, 3.0, 16], "900 K": [0.02, 0.2, 1.9, 14]}, "second": {"300 K": [0.028, 0.28, 2.5, 17], "600 K": [0.021, 0.21, 2.0, 15], "900 K": [0.016, 0.16, 1.6, 13]}, "third": {"300 K": [0.0088, 0.087, 0.73, 7.4], "600 K": [0.0072, 0.072, 0.7, 6.9], "900 K": [0.0065, 0.065, 0.65, 6.2]}}, "fermi_level_above_the_conduction_band_bottom_eV": {"300 K": [-0.09, -0.02, 0.06, 0.19], "600 K": [-0.25, -0.13, 0.0, 0.16], "900 K": [-0.45, -0.27, -0.09, 0.11]}, "conductivity_mass_in_electron_masses": {"300 K": [0.86, 0.87, 1.0, 2.0], "600 K": [1.3, 1.4, 1.5, 2.2], "900 K": [2.0, 2.0, 2.0, 2.6]}, "seebeck_mass_in_electron_masses": {"300 K": [1.0, 1.0, 1.1, 3.0], "600 K": [1.5, 1.5, 1.7, 2.7], "900 K": [2.0, 2.0, 2.1, 2.4]}, "highest_power_factor_over_relaxation_time_1e10_W_per_m_K2_s": {"300 K": 10, "600 K": 24, "900 K": 31}, "doping_at_that_power_factor_per_cm3": {"300 K": 1e+21, "600 K": 1e+21, "900 K": 1e+21}, "seebeck_coefficient_at_that_power_factor_microvolt_per_K": {"300 K": -85, "600 K": -136, "900 K": -169}, "with_a_coefficient_of_at_least_100_microvolt_per_K": {"highest_power_factor_over_relaxation_time_1e10_W_per_m_K2_s": {"300 K": 4.7}, "doping_at_that_power_factor_per_cm3": {"300 K": 8e+19}, "seebeck_coefficient_at_that_power_factor_microvolt_per_K": {"300 K": -143}}, "gap_of_these_bands_eV": 2.9}, "structure": {"cell": {"a": 6.782, "b": 7.669, "c": 11.247, "beta": 124.44}, "sites": [["La", "4e", 0.2139, 0.1254, 0.2528], ["Ge", "4e", 0.1502, 0.604, 0.0711], ["S", "4e", 0.0697, 0.1801, 0.9298], ["S", "4e", 0.2921, 0.6878, 0.9452], ["S", "4e", 0.4193, 0.0198, 0.777]], "relaxed_in": "r²SCAN", "starting_structure": "a calculated one from the Alexandria database"}, "ground_state": {"method": "r²SCAN", "program": "dft", "energy_above_hull_meV_per_atom": 21, "magnetic_order": "none"}, "notes_on_the_results": {"notes": ["The bands are r²SCAN's, corrected by a fit to HSE06's own levels at 47 k-points. Near the edges the fit misses a point that is left out of it by about 19 meV, on average.", "The bands have a gap of 2.90 eV, against a gap of 2.31 eV in r²SCAN with spin–orbit coupling. HSE06 places f bands only roughly, so these results would be unreliable if the narrow f bands of La lay near a band edge, which this calculation doesn't tell.", "Within 0.3 eV of their bottom, the conduction bands have minima at the zone-boundary point k = (0.5, 0, 0) (one valley). Here k is in the reciprocal axes of the conventional cell. Near the conduction band's bottom the fit misses one of HSE06's own levels by 46 meV, so a valley there may be only the fit's, and the electrons' masses and coefficients may be well off. Valleys with a barrier of under 15 meV between them count as one.", "The highest power factor is sought among the dopings of 10¹⁷ to 10²¹ per cm³ that give the coefficient the carriers' own sign, and leave the Fermi level within 0.5 eV of the gap. At 300, 600 and 900 K it is still rising at one of those limits. At 300 K its coefficient is under 100 μV/K in size, so the carriers' own conduction of heat would leave a poor thermoelectric."]}, "run_times": {"this_property": ["r²SCAN+SOC single point with band energies, 6 runs (20 atoms, 24 k-points): from 21 s (bands at 21 k-points) to 70 s (bands at 53 k-points) on 16 vCPUs, summing to 4.4 min.", "Gaussian-process model of a hybrid's correction to the bands, 4 runs: 1 to 2 s each on 4 vCPUs (AMD EPYC), summing to 6 s.", "HSE06+SOC single point with band energies, 4 runs (20 atoms, 8 k-points, light settings): from 2.7 min to 3.8 min (both of those: bands at 9 k-points) on 32 vCPUs (Intel Xeon), summing to 14 min.", "BoltzTraP2, band interpolation and Boltzmann transport (20 atoms, 17 bands, 173 irreducible k-points): 4 s on 4 vCPUs (AMD EPYC).", "BoltzTraP2, band interpolation and search for valleys (20 atoms, 17 bands, 173 irreducible k-points): 2 s on 4 vCPUs (AMD EPYC).", "Together these used 8.6 vCPU-hours."]}}